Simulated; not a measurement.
{"formula": "Ba2AgSi3", "space_group": "Fmmm", "property": "electric field gradients and quadrupole couplings", "method": {"name": "r²SCAN", "program": "dft", "known_error": "In our tests on 74 crystals, 83 quadrupole couplings of various elements lay typically 10% from the measured ones, and within 25% four times in five, though small ones can be far off."}, "notes": ["The gradients are for atoms at rest. Vzz is the tensor's principal value of largest size. A coupling is the size of eQVzz/h, for the isotope's tabulated quadrupole moment Q (Stone, IAEA, INDC(NDS)-0833, 2021). A site's number counts its element's sites in the structure's order."], "caution": "Some of these results are doubtful; see the notes after them.", "values": {"sites": {"Ba1": {"Vzz_1e21_V_per_m2": 6.25, "asymmetry": 0.92, "Vzz_axis": "along a", "isotope": "137Ba", "quadrupole_coupling_size_MHz": 35.7, "highest_NQR_line_MHz": 20.2}, "Ba2": {"Vzz_1e21_V_per_m2": 5.55, "asymmetry": 0.78, "Vzz_axis": "along c", "isotope": "137Ba", "quadrupole_coupling_size_MHz": 31.7, "highest_NQR_line_MHz": 17.4}, "Ag": {"Vzz_1e21_V_per_m2": 18.8, "asymmetry": 0.07}, "Si1": {"Vzz_1e21_V_per_m2": 1.31, "asymmetry": 0.02}, "Si2": {"Vzz_1e21_V_per_m2": 1.48, "asymmetry": 0.1}}}, "structure": {"cell": {"a": 8.626, "b": 9.969, "c": 14.893}, "sites": [["Ba", "8f", 0.25, 0.25, 0.25], ["Ba", "8h", 0, 0.2478, 0], ["Ag", "8i", 0, 0, 0.3334], ["Si", "8i", 0, 0, 0.1593], ["Si", "16n", 0.2408, 0, 0.08]], "relaxed_in": "r²SCAN", "starting_structure": "a calculated one from the Alexandria database"}, "ground_state": {"method": "r²SCAN", "program": "dft", "energy_above_hull_meV_per_atom": 0, "magnetic_order": "none"}, "notes_on_the_results": {"notes": ["At Ag, Si1 and Si2, a coarser mesh of k-points may change the gradient by up to a quarter, or by 0.04 × 10²¹ V/m² where it is small.", "Where the asymmetry is near 1, Vzz's sign and axis say little."]}, "run_times": {"this_property": ["r²SCAN single point with electric field gradients, 2 runs (12 atoms): 10 s (288 k-points) and 16 s (600 k-points) on 16 vCPUs (AMD EPYC)."]}}